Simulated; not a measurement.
{"formula": "Sn4TeS3", "space_group": "Pm", "property": "Seebeck coefficient against doping and temperature", "of": {"carriers": "holes"}, "method": {"name": "Boltzmann equation at a constant relaxation time, on r²SCAN's bands with spin–orbit coupling and without rVV10", "program": "The DFT code and BoltzTraP2 26.3.1", "known_error": "In our tests on 18 doped crystals with gaps under 1 eV in r²SCAN, it missed 76 measured coefficients by 24 μV/K in the median, and nine in ten by under 100. Our checks add no k-points between the lines that a note describes, so a value can occasionally be off by several times what they show, above all where many bands cross near an edge, as in a supercell."}, "notes": ["The undoped values hang on the gap, and the coefficient above all on the assumption that electrons and holes have the same relaxation time. At 300 K they hold only for a perfect crystal, since a real one's defects can outnumber so few carriers.", "Each mass is that of one parabolic band with as many holes and the same conductivity or Seebeck coefficient. Those are of the holes alone, and count the undoped crystal's own among them.", "While one sign of carrier conducts, the coefficient depends on how the relaxation time changes with energy, and not on its length. The second set of values has scattering in proportion to the density of states, which in doped crystals missed measurements by more, nearly always falling short, and sometimes had the wrong sign.", "The highest power factor is sought among the dopings of 10¹⁷ to 10²¹ per cm³ that give the coefficient the carriers' own sign, and leave the Fermi level within 0.5 eV of the gap.", "Doping only moves the Fermi level in the static crystal's bands, which is crude at 10²¹ per cm³. Phonon drag and polarons are left out, and whether the crystal can be so doped or so heated isn't calculated.", "The remaining notes are on the crystal's structure and ground state.", "Without spin–orbit coupling, a narrow gap in r²SCAN+rVV10 of a compound of Sb, Te, Hg or Tl can be too wide as well as too narrow."], "caution": "Some of these results are doubtful; see the notes after them.", "structure": {"cell": {"a": 4.664, "b": 4.065, "c": 11.295, "beta": 90.16}, "sites": [["Sn", "1a", 0, 0, 0], ["Sn", "1a", 0.1955, 0, 0.4691], ["Sn", "1b", 0.4037, 0.5, 0.7254], ["Sn", "1b", 0.702, 0.5, 0.2116], ["Te", "1a", 0.8493, 0, 0.7415], ["S", "1a", 0.3414, 0, 0.2413], ["S", "1b", 0.351, 0.5, 0.9572], ["S", "1b", 0.8361, 0.5, 0.4359]], "relaxed_in": "r²SCAN+rVV10", "starting_structure": "a calculated one, made by putting other elements into a structure from the Materials Project or the Crystallography Open Database and relaxing it with the learned potential PET-OMat"}, "values": {"net_doping_per_cm3": [1e+18, 1e+19, 1e+20, 1e+21], "seebeck_coefficient_microvolt_per_K": {"300 K": [480, 281, 85, null], "600 K": [457, 334, 137, 42], "900 K": [81, 302, 175, 63]}, "seebeck_coefficient_with_scattering_by_density_of_states_microvolt_per_K": {"300 K": [479, 280, 81, null], "600 K": [481, 326, 123, -16], "900 K": [259, 318, 147, -16]}, "seebeck_coefficient_by_axis_microvolt_per_K": {"best conducting": {"300 K": [480, 280, 85, null], "600 K": [509, 334, 137, 32], "900 K": [316, 345, 173, 50]}, "second": {"300 K": [482, 282, 86, null], "600 K": [388, 335, 138, 43], "900 K": [-71, 256, 177, 61]}, "third": {"300 K": [459, 261, 75, null], "600 K": [-177, 304, 125, 204], "900 K": [-532, -255, 205, 230]}}, "conductivity_over_relaxation_time_1e18_per_ohm_m_s": {"300 K": [0.06, 0.61, 6.4, null], "600 K": [0.07, 0.62, 6.2, 41], "900 K": [0.35, 0.7, 5.9, 39]}, "conductivity_over_relaxation_time_by_axis_1e18_per_ohm_m_s": {"best conducting": {"300 K": [0.13, 1.3, 14, null], "600 K": [0.15, 1.4, 14, 81], "900 K": [0.56, 1.5, 13, 77]}, "second": {"300 K": [0.046, 0.46, 5.0, null], "600 K": [0.057, 0.48, 4.8, 36], "900 K": [0.36, 0.57, 4.6, 34]}, "third": {"300 K": [0.003, 0.03, 0.27, null], "600 K": [0.0059, 0.027, 0.24, 4.8], "900 K": [0.13, 0.066, 0.25, 6.6]}}, "undoped_seebeck_coefficient_microvolt_per_K": {"300 K": 71, "600 K": 47, "900 K": 16}, "undoped_seebeck_coefficient_with_scattering_by_density_of_states_microvolt_per_K": {"300 K": 126, "600 K": 245, "900 K": 223}, "undoped_seebeck_coefficient_by_axis_microvolt_per_K": {"best conducting": {"300 K": 765, "600 K": 419, "900 K": 287}, "second": {"300 K": -419, "600 K": -200, "900 K": -136}, "third": {"300 K": -960, "600 K": -634, "900 K": -539}}, "undoped_conductivity_over_relaxation_time_1e18_per_ohm_m_s": {"300 K": 5.1e-05, "600 K": 0.032, "900 K": 0.34}, "undoped_conductivity_over_relaxation_time_by_axis_1e18_per_ohm_m_s": {"best conducting": {"300 K": 7.2e-05, "600 K": 0.046, "900 K": 0.5}, "second": {"300 K": 6.4e-05, "600 K": 0.037, "900 K": 0.37}, "third": {"300 K": 1.8e-05, "600 K": 0.012, "900 K": 0.14}}, "undoped_carriers_of_each_sign_per_cm3": {"300 K": 450000000000000.0, "600 K": 2.9e+17, "900 K": 3.2e+18}, "fermi_level_below_the_valence_band_top_eV": {"300 K": [-0.09, -0.02, 0.08, null], "600 K": [-0.21, -0.09, 0.07, 0.49], "900 K": [-0.25, -0.17, 0.04, 0.47]}, "conductivity_mass_in_electron_masses": {"300 K": [0.47, 0.46, 0.44, null], "600 K": [0.45, 0.45, 0.46, 0.69], "900 K": [0.47, 0.47, 0.48, 0.72]}, "seebeck_mass_in_electron_masses": {"300 K": [0.9, 0.87, 0.64, null], "600 K": [0.68, 0.67, 0.58, 0.71], "900 K": [0.6, 0.6, 0.55, 0.72]}, "highest_power_factor_over_relaxation_time_1e10_W_per_m_K2_s": {"300 K": 6.4, "600 K": 12, "900 K": 18}, "doping_at_that_power_factor_per_cm3": {"300 K": 4e+19, "600 K": 7e+19, "900 K": 1e+20}, "seebeck_coefficient_at_that_power_factor_microvolt_per_K": {"300 K": 167, "600 K": 172, "900 K": 166}, "gap_of_these_bands_eV": 0.56}, "ground_state": {"method": "r²SCAN+rVV10", "program": "dft", "energy_above_hull_meV_per_atom": 32, "magnetic_order": "none"}, "notes_on_the_results": {"notes": ["The undoped crystal's own electrons and holes change the coefficient by 10 μV/K or more up to 10¹⁸ per cm³ at 600 K and up to 10¹⁹ at 900 K, and the second set's often at heavier doping and lower temperature too. Those values hang on the gap, and on giving electrons and holes the same relaxation time. r²SCAN usually makes a gap too narrow. HSE06 gives these bands a gap of 0.66 eV.", "The bands have a gap of 0.56 eV, against a gap of 0.61 eV without spin–orbit coupling.", "Within 0.3 eV of their top, the valence bands have maxima at the zone-boundary point k = (0.5, 0, 0) (one valley). Here k is in the reciprocal axes of the conventional cell. Valleys with a barrier of under 15 meV between them count as one. Where two bands cross, the interpolation can make the crossing look like a valley.", "The sums count the calculated bands' states within 1.2 eV of the band edges, with BoltzTraP2's limit on the Fermi function's argument (fd._FD_XMAX) set to 60. For the second set, our script finds the mean squared velocity at each energy in bins of 0.005 meV, on up to eight randomly shifted k-meshes.", "BoltzTraP2 interpolated the bands from 1,526 k-points that symmetry leaves distinct, and misses further points near the edges by about 2 meV. The crystal's lattice planes lie up to 11.3 Å apart, so each k-point near a band edge was put on a line of 12 across the zone, at right angles to those planes. As a check, the sums were repeated with lines of half as many, and with a Fourier series that is smoother from one line to the next, each time with other random shifts. That changes the given tables of Seebeck coefficients and conductivities by 3% or less, with a coefficient's size taken as at least 86 μV/K and at most 500.", "A null Seebeck coefficient at one doping is where the Fermi level would lie over 0.5 eV beyond the gap, which wasn't calculated.", "The values without an axis are for grains of all orientations side by side. In so low a symmetry the axes are the conductivity's principal ones, which are found anew at each doping and temperature. It can conduct under 5% as well along the third as it does at best, so the coefficient there is of little use, and a few carriers of the other sign can set it."]}, "run_times": {"this_property": ["r²SCAN single point, 2 runs (8 atoms): 9 s (50 k-points) and 20 s (192 k-points) on 4 vCPUs (AMD EPYC).", "r²SCAN single point with band energies (8 atoms, 100 k-points, bands at 176 k-points): 14 s on 16 vCPUs (AMD EPYC).", "r²SCAN single point with band energies, 2 runs (8 atoms, 100 k-points): 19 s (bands at 54 k-points) and 24 s (bands at 11 k-points) on 4 vCPUs (AMD EPYC).", "r²SCAN+SOC single point with band energies, 4 runs (8 atoms, 100 k-points): from 16 s (bands at 59 k-points) to 35 s (bands at 259 k-points) on 16 vCPUs (AMD EPYC), summing to 1.8 min.", "r²SCAN+SOC single point with band energies, 4 runs (8 atoms, 100 k-points, bands at 224 k-points): 1.7 to 2.4 min each on 16 vCPUs (Intel Xeon), summing to 8.2 min.", "BoltzTraP2, band interpolation and Boltzmann transport (8 atoms, 16 bands, 1,526 irreducible k-points): 2.4 min on 16 vCPUs (AMD EPYC).", "BoltzTraP2, band interpolation and Boltzmann transport, 2 runs (8 atoms, 16 bands): 42 s (1,526 irreducible k-points) and 1.9 min (1,196 irreducible k-points) on 4 vCPUs (AMD EPYC).", "BoltzTraP2, band interpolation and search for valleys (8 atoms, 16 bands, 636 irreducible k-points): 32 s on 4 vCPUs (AMD EPYC).", "Together these used 3.6 vCPU-hours."]}}